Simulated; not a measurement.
{"formula": "NdPS", "space_group": "Pnma", "property": "point defect", "of": {"defect": "interstitial H"}, "method": {"name": "r²SCAN supercell at one k-point, searched from several starting structures in PBEsol, corrected for its size, and set against HSE06's band edges", "program": "VASP 6.6.1, with our DFT code for the band edges and the permittivity, and pydefect 0.10.1 for the correction", "known_error": "Hydrogen's levels were 0.07 eV from measured ones on average in eight semiconductors; formation energies were 0.5 eV off for Schottky and Frenkel pairs, nearly all in halides, and a like calculation of neutral oxygen vacancies was 0.8 eV off."}, "notes": ["Charges from +1 to −1 were calculated, in a supercell of 96 atoms whose images lie 11.2 Å apart. There, at one mean-value k-point, away from Γ, VASP relaxed 15 defect structures with PBEsol, and then, with r²SCAN, the best at each charge that the defect held. A relaxation stops, often at its first step in the second functional, once it is predicted to gain under 4 meV more in the first or 8 meV in the second, and that gain is counted. One that runs out of steps may have up to 50 meV left. The size correction (after Kumagai and Oba) uses a static permittivity of 15.6 to 17.6 by axis.", "H₂ is taken as no richer than at 1000 K and 1 bar, and all else is at 0 K. Steam and hydrogen's other gaseous compounds are counted only as solids at 0 K, so in a crystal that hydrogen reduces easily the true formation energy is higher.", "Only its likeliest places were calculated, so a lower one may have been missed. Only the nearest neighbours are listed, so longer bonds may be left out.", "The remaining notes are on the crystal's structure and ground state.", "Nd is calculated as trivalent, with its 4f electrons held in the core, so their moment and levels are left out. Its PAW file is pslibrary's, regenerated with an added f projector that was set by agreement with VASP."], "caution": "The crystal's structure or ground state is in some doubt; see the notes after the results.", "values": {"host_band_gap_eV": 0.76, "stable_charges": [1, 0], "transition_levels": [{"charges": "+1/0", "above_valence_band_eV": 0.75, "below_conduction_band_eV": 0.02, "kind": "shallow donor"}], "formation_energy_with_fermi_level_at_valence_band_top_eV": {"+1": 0.55, "0": 1.29, "-1": 2.6}, "formation_energy_with_fermi_level_in_mid_gap_eV": 0.93, "growth_for_these_energies": {"favours_the_defect": "most", "chemical_potentials_from_elements_at_0_K_eV": {"H": -0.71}, "in_equilibrium_with": ["H₂ gas at 1000 K and 1 bar"]}}, "structure": {"cell": {"a": 5.586, "b": 5.517, "c": 17.196}, "sites": [["Nd", "4c", 0.0164, 0.25, 0.148], ["Nd", "4c", 0.483, 0.25, 0.8626], ["P", "8d", 0.1949, 0.5451, 0.9972], ["S", "4c", 0.0124, 0.25, 0.3175], ["S", "4c", 0.4844, 0.25, 0.6894]], "relaxed_in": "r²SCAN", "starting_structure": "a calculated one from the Materials Project"}, "ground_state": {"method": "r²SCAN", "program": "our DFT code", "energy_above_hull_meV_per_atom": 0, "magnetic_order_without_4f_moments": "none"}, "notes_on_the_results": {"notes": ["Aligned by the mean electrostatic potential, HSE06's valence-band top lies 0.26 eV below r²SCAN's, and its conduction-band bottom level with r²SCAN's, whose gap is 0.50 eV with the supercell's settings. The 4f electrons of Nd are held in the core, so any band edge, level or trapping that they would bring is left out. Unless it is said below, a deep level stays put while those edges move, so its depth changes by that edge's shift.", "The level (+1/0) is shallow: no deeper state of its electron was found by a search that began in PBEsol, and a hydrogen-like model with a calculated band mass of 0.32 free-electron masses binds it by roughly 0.016 eV. No negative state was found to be stable in the gap (though the crossing (+1/−1) lies only 0.27 eV inside the conduction band).", "At a charge of +1, it has 1 P at 1.45 Å.", "At a charge of −1 it or the atoms near it can rearrange, but the best such structure that was found misses being stable by 0.55 eV where it comes nearest: it has 2 P at 1.64 Å.", "The remaining notes are on the crystal's structure and ground state.", "Learned potentials relaxed some other structures of this formula and put them higher, and DFT didn't calculate them, so one may still be lower.", "In r²SCAN, a gap as narrow as this crystal's is often half the real one, or less."]}, "run_times": {"this_property": ["Our DFT code, r²SCAN single point (24 atoms, 18 k-points): 12 s on 4 vCPUs (AMD EPYC).", "Our DFT code, HSE06 single point with band energies (24 atoms, 36 k-points, bands at 5 k-points): 7.1 min on 32 vCPUs (AMD EPYC).", "Our DFT code, r²SCAN single point with band energies (24 atoms, 36 k-points, bands at 4 k-points): 25 s on 4 vCPUs (AMD EPYC).", "Our DFT code, r²SCAN DFPT Γ-point phonons, permittivity and Born charges with their ground state (24 atoms, 50 k-points, 6×6×6 k-mesh for the field's response in a reduced basis): 22 min on 16 vCPUs (AMD EPYC).", "pydefect, finite-size charge corrections, 23 runs: 2 to 7 s each on 4 vCPUs (AMD EPYC), summing to 71 s.", "Its runs, timed or not, include those on the perfect crystal, and any on an element, but not those behind its hull of competing phases."]}}